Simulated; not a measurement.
{"material": "Pm-3m LaSn₃(110) on P4/mbm V₃B₂(201)", "family": "joints between two conductors", "design": {"substrate": "V3B2", "film": "LaSn3", "fit": 1}, "method": "One abrupt interface between two stoichiometric slabs in vacuum, at 0 K, with the film strained to the substrate. Indices are on the axes of each space group's standard setting. Each crystal was relaxed beforehand in r²SCAN+rVV10 in VASP. The learned potential PET-MAD ranked its faces and endings, and with D3 chose the arrangement, and but for magnetic metals and some other magnets set the film's thinning and inner displacements and each slab's far face, which DFT holds as they are. r²SCAN+rVV10 in our DFT code (PAW, 480 eV, dipole correction) relaxed up to 6 Å on each side of the interface, and the same atoms of each slab alone, for up to three pairs of endings. The values are those of the pair with the highest work of separation less the cost of its two cuts, which is the potential's less what the bare slabs gain in DFT.", "check_against_measurements": {"summary": "The works were compared with published values for 30 pairs. The 6 pairs of solid elements, whose values rest on estimated surface energies, were 0.27 J/m² off (root mean square), but the 24 of a metal on a carbide, nitride or boride, mostly measured as liquid drops and then raised by 28% (the median by which the solid metals' calculated surface energies exceed their liquids' measured surface tensions), were 1.3 J/m² too high on average, and their differences hardly beat predicting none (1.15 against 1.26 J/m²). The work functions of 41 faces, nearly all of elements, were 0.31 eV off, and 0.11 eV too low on average. Works between other compounds, and the distance, are unchecked. About a fifth of the library was added after this comparison: most of its magnets, ordered alloys and semimetals, every crystal of over 24 atoms, and those with Pr, Nd or a noble gas.", "properties": {"work of separation": {"bar": "missed, with an error in a change of 1.18 J/m², against a bar of 0.45 and 1.44 for predicting no change", "least_change_taken_as_resolved": "1.45 J/m²"}, "contact potential": {"bar": "missed, with an error in a change of 0.41 eV, against a bar of 0.30 and 0.82 for predicting no change", "least_change_taken_as_resolved": "0.45 eV"}}}, "warnings": ["Nothing tests how far the two crystals would react in time, or whether this interface could be grown. Other faces, endings or oxygen contents can give very different values."], "substrate": {"formula": "V3B2", "space_group": "P4/mbm", "lattice_lengths_A": [5.698, 5.698, 3.003], "face": "(201)", "cells_in_the_ending": 1, "outer_planes_before_relaxing": "V₂B₂, V₄ at 0.6 Å, B₂ at 0.9 Å, V₂B₂ at 2.1 Å", "on_the_relaxed_bare_face": "each element's outermost atom lies at a depth of 0.0 Å for B and 0.2 Å for V", "bare_work_function_eV": 4.6}, "film": {"formula": "LaSn3", "space_group": "Pm-3m", "lattice_lengths_A": [4.781, 4.781, 4.781], "face": "(110)", "cells_in_the_ending": 1, "outer_planes_before_relaxing": "Sn₂, LaSn at 1.7 Å", "on_the_relaxed_bare_face": "each element's outermost atom lies at a depth of 0.0 Å for Sn and 1.6 Å for La", "note": "The lattice lengths are the unstrained crystal's, and the bare levels the strained film's.", "bare_work_function_eV": 4.27}, "fit": "3 cells of LaSn₃(110) on 2 of V₃B₂(201), with [1-11] along [10-2], in 94.3 Å² and 168 atoms; the film is strained by +0.0% and −2.7% in the plane and +1.7% along its normal", "values": {"work_of_separation_J_per_m2": 2.34, "shortest_distance_across_A": 2.32, "contact_potential_eV": -0.32}, "standard_errors": {}, "definitions": {"work_of_separation_J_per_m2": "The energy to part the interface into two relaxed slabs, with the film still strained.", "shortest_distance_across_A": "The shortest distance between an atom of the substrate and one of the film.", "contact_potential_eV": "The film's work function less the substrate's, on the bare faces that join."}, "search": ["the learned potential PET-MAD, with D3's dispersion, relaxed 32 placings of 3 pairs of endings, and has a work of separation of 2.58 J/m² for this one", "V₃B₂ ends, before relaxing and in one cell of its face, in V₂B₂, V₄ at 0.6 Å, B₂ at 0.9 Å, V₂B₂ at 2.1 Å", "LaSn₃ ends, before relaxing and in one cell of its face, in Sn₂, LaSn at 1.7 Å"], "other_endings": ["in the same DFT with LaSn₃ ending in LaSn, Sn₂ at 1.7 Å, which ranks 0.09 J/m² behind: contact potential −1.28 eV and work of separation 2.24 J/m², with a bare work function of 3.32 eV for LaSn₃ and Sn–B nearest across (its joined cell's furthest atom, of Sn, moved 2.10 Å; less sure, for a rearranged joined cell)", "in the same DFT with LaSn₃ ending in Sn, LaSn at 1.7 Å (the cut goes through a plane of Sn₂, and leaves it partly filled, with Sn), which ranks 0.15 J/m² behind: contact potential −0.48 eV and work of separation 2.20 J/m², with a bare work function of 4.12 eV for LaSn₃ and Sn–B nearest across (its joined cell's furthest atom, of Sn, moved 1.49 Å; less sure, for a rearranged joined cell)"], "bonding": "shortest distance across 2.32 Å (Sn–B, the film's atom first); contacts within 1.17 times their covalent radii and 0.7 Å of both atoms' shortest: Sn–B 4.2 per nm² at 2.32–2.59 Å, Sn–V 19.1 per nm² at 2.65–3.16 Å, La–B 1.1 per nm² at 3.14 Å", "structure": {"cell_A": [[0.0, 8.278, 0.0], [-11.396, 0.0, 0.0], [0.0, 0.0, 38.4]], "symbols": "B B V V V V V V B B B B V V V V V V B B B B V V V V V V B B B B V V V V V V B B B B V V V V V V B B B B V V V V V V B B B B V V V V V V B B B B V V V V V V B B B B V V V V V V B B B B V V V V V V B B B B V V V V V V B B B B V V V V V V B B La Sn Sn Sn La Sn Sn Sn La Sn Sn Sn La Sn Sn Sn La Sn Sn Sn La Sn Sn Sn La Sn Sn Sn La Sn Sn Sn La Sn Sn Sn La Sn Sn Sn La Sn Sn Sn La Sn Sn Sn", "substrate_atoms": 120, "positions_from_the_learned_potential_A": [[-5.03, 6.33, 6.85], [-3.52, 2.19, 6.85], [-3.93, 4.43, 7.06], [-4.61, 0.29, 7.06], [-5.66, 2.61, 7.21], [-2.89, 6.75, 7.21], [-1.89, 0.86, 7.6], [-0.96, 5.0, 7.6], [-0.64, 7.21, 7.56], [-2.21, 3.07, 7.56], [-5.08, 4.13, 8.86], [-3.47, 8.27, 8.86], [-3.86, 2.25, 9.06], [-4.69, 6.38, 9.06], [-5.7, 0.45, 9.27], [-2.85, 4.59, 9.27], [-1.82, 6.92, 9.58], [-1.02, 2.78, 9.58], [-0.64, 5.01, 9.77], [-2.22, 0.88, 9.77], [-5.07, 1.96, 10.91], [-3.48, 6.1, 10.91], [-3.86, 0.05, 11.08], [-4.68, 4.19, 11.08], [-5.7, 6.54, 11.37], [-2.85, 2.4, 11.37], [-1.83, 4.75, 11.65], [-1.02, 0.61, 11.65], [-0.63, 2.83, 11.82], [-2.22, 6.97, 11.82], [-5.06, 8.06, 12.97], [-3.49, 3.92, 12.97], [-3.87, 6.14, 13.13], [-4.69, 2.01, 13.13], [-5.7, 4.35, 13.43], [-2.85, 0.21, 13.41], [-1.84, 2.56, 13.7], [-1.01, 6.7, 13.7], [-0.62, 0.65, 13.87], [-2.22, 4.79, 13.87], [-5.06, 5.87, 15.04], [-3.49, 1.74, 15.0], [-3.87, 3.97, 15.2], [-4.68, 8.1, 15.2], [-5.71, 2.17, 15.51], [-2.84, 6.29, 15.5], [-1.83, 0.36, 15.71], [-1.01, 4.5, 15.73], [-0.62, 6.76, 15.91], [-2.23, 2.62, 15.91], [-5.08, 3.69, 17.12], [-3.48, 7.81, 17.11], [-3.81, 1.76, 17.16], [-4.72, 5.9, 17.24], [-5.66, 0.01, 17.65], [-2.83, 4.12, 17.63], [-1.72, 6.48, 17.74], [-1.13, 2.31, 17.74], [-0.7, 4.54, 17.88], [-2.2, 0.42, 17.81], [-10.72, 6.33, 6.85], [-9.22, 2.19, 6.85], [-9.63, 4.43, 7.06], [-10.31, 0.29, 7.06], [-11.35, 2.61, 7.21], [-8.59, 6.75, 7.21], [-7.59, 0.86, 7.6], [-6.66, 5.0, 7.6], [-6.34, 7.21, 7.56], [-7.91, 3.07, 7.56], [-10.78, 4.13, 8.86], [-9.17, 8.27, 8.86], [-9.56, 2.25, 9.06], [-10.39, 6.38, 9.06], [-0.0, 0.45, 9.27], [-8.54, 4.59, 9.27], [-7.52, 6.92, 9.58], [-6.72, 2.78, 9.58], [-6.33, 5.01, 9.77], [-7.91, 0.88, 9.77], [-10.77, 1.96, 10.91], [-9.17, 6.1, 10.91], [-9.56, 0.05, 11.08], [-10.38, 4.19, 11.08], [-0.0, 6.54, 11.37], [-8.54, 2.4, 11.37], [-7.53, 4.75, 11.65], [-6.71, 0.61, 11.65], [-6.33, 2.83, 11.82], [-7.92, 6.97, 11.82], [-10.76, 8.06, 12.97], [-9.18, 3.92, 12.97], [-9.56, 6.15, 13.13], [-10.38, 2.01, 13.13], [-11.39, 4.35, 13.42], [-8.54, 0.22, 13.42], [-7.53, 2.57, 13.72], [-6.71, 6.7, 13.72], [-6.32, 0.66, 13.87], [-7.92, 4.79, 13.88], [-10.75, 5.88, 15.01], [-9.18, 1.74, 15.05], [-9.56, 3.97, 15.21], [-10.37, 8.11, 15.2], [-0.0, 2.16, 15.5], [-8.54, 6.3, 15.51], [-7.53, 0.37, 15.73], [-6.72, 4.52, 15.78], [-6.31, 6.76, 15.95], [-7.93, 2.63, 15.97], [-10.78, 3.68, 17.1], [-9.18, 7.82, 17.12], [-9.52, 1.75, 17.24], [-10.44, 5.89, 17.17], [-11.37, 8.27, 17.64], [-8.54, 4.13, 17.74], [-7.44, 6.48, 17.77], [-6.81, 2.32, 17.82], [-6.35, 4.58, 17.96], [-7.9, 0.42, 17.82], [-4.25, 0.17, 31.17], [-2.35, 2.93, 31.55], [-5.09, 3.07, 29.93], [-3.42, 5.54, 29.94], [-2.35, 2.93, 27.98], [-4.25, 0.17, 27.98], [-3.3, 5.69, 26.39], [-5.2, 2.93, 26.39], [-4.25, 0.17, 24.67], [-2.35, 2.93, 24.67], [-5.19, 2.97, 22.97], [-3.41, 5.65, 23.03], [-2.22, 2.99, 21.33], [-4.25, 0.17, 21.26], [-3.37, 5.88, 19.79], [-4.75, 2.84, 19.47], [-8.05, 2.93, 31.17], [-6.15, 5.69, 31.55], [-8.89, 5.83, 29.93], [-7.22, 0.02, 29.94], [-6.15, 5.69, 27.98], [-8.05, 2.93, 27.98], [-7.1, 0.17, 26.39], [-9.0, 5.69, 26.39], [-8.05, 2.93, 24.67], [-6.15, 5.69, 24.67], [-8.96, 5.69, 22.98], [-7.12, 0.04, 23.13], [-6.26, 5.5, 20.98], [-8.02, 2.89, 20.44], [-7.06, 0.16, 19.96], [-9.38, 5.99, 19.69], [-0.46, 5.69, 31.17], [-9.95, 0.17, 31.55], [-1.29, 0.31, 29.93], [-11.02, 2.78, 29.94], [-9.95, 0.17, 27.98], [-0.45, 5.69, 27.98], [-10.9, 2.93, 26.39], [-1.4, 0.17, 26.39], [-0.45, 5.69, 24.67], [-9.95, 0.17, 24.67], [-1.37, 0.26, 23.19], [-10.86, 3.0, 23.07], [-9.99, 0.29, 21.45], [-0.48, 5.75, 21.32], [-10.74, 3.11, 19.54], [-1.48, 0.09, 19.95]], "relaxed_positions_A": [[-5.03, 6.33, 6.85], [-3.52, 2.19, 6.85], [-3.93, 4.43, 7.06], [-4.61, 0.29, 7.06], [-5.66, 2.61, 7.21], [-2.89, 6.75, 7.21], [-1.89, 0.86, 7.6], [-0.96, 5.0, 7.6], [-0.64, 7.21, 7.56], [-2.21, 3.07, 7.56], [-5.08, 4.13, 8.86], [-3.47, 8.27, 8.86], [-3.86, 2.25, 9.06], [-4.69, 6.38, 9.06], [-5.7, 0.45, 9.27], [-2.85, 4.59, 9.27], [-1.82, 6.92, 9.58], [-1.02, 2.78, 9.58], [-0.64, 5.01, 9.77], [-2.22, 0.88, 9.77], [-5.07, 1.96, 10.91], [-3.48, 6.1, 10.91], [-3.86, 0.05, 11.08], [-4.68, 4.19, 11.08], [-5.7, 6.54, 11.37], [-2.85, 2.4, 11.37], [-1.83, 4.75, 11.65], [-1.02, 0.61, 11.65], [-0.63, 2.83, 11.82], [-2.22, 6.97, 11.82], [-5.07, 8.06, 12.97], [-3.49, 3.92, 12.97], [-3.86, 6.15, 13.14], [-4.69, 2.01, 13.13], [-5.7, 4.36, 13.44], [-2.85, 0.22, 13.42], [-1.84, 2.57, 13.7], [-1.01, 6.71, 13.7], [-0.63, 0.66, 13.88], [-2.22, 4.79, 13.88], [-5.06, 5.88, 15.05], [-3.49, 1.74, 15.01], [-3.88, 3.98, 15.21], [-4.68, 8.11, 15.21], [-5.71, 2.17, 15.52], [-2.85, 6.3, 15.5], [-1.83, 0.37, 15.73], [-1.02, 4.51, 15.74], [-0.62, 6.77, 15.92], [-2.23, 2.63, 15.91], [-5.07, 3.69, 17.14], [-3.49, 7.81, 17.14], [-3.82, 1.76, 17.15], [-4.72, 5.91, 17.24], [-5.65, 0.03, 17.66], [-2.83, 4.15, 17.63], [-1.73, 6.5, 17.74], [-1.16, 2.33, 17.76], [-0.68, 4.56, 17.9], [-2.23, 0.43, 17.84], [-10.72, 6.33, 6.85], [-9.22, 2.19, 6.85], [-9.63, 4.43, 7.06], [-10.31, 0.29, 7.06], [-11.35, 2.61, 7.21], [-8.59, 6.75, 7.21], [-7.59, 0.86, 7.6], [-6.66, 5.0, 7.6], [-6.34, 7.21, 7.56], [-7.91, 3.07, 7.56], [-10.78, 4.13, 8.86], [-9.17, 8.27, 8.86], [-9.56, 2.25, 9.06], [-10.39, 6.38, 9.06], [-0.0, 0.45, 9.27], [-8.54, 4.59, 9.27], [-7.52, 6.92, 9.58], [-6.72, 2.78, 9.58], [-6.33, 5.01, 9.77], [-7.91, 0.88, 9.77], [-10.77, 1.96, 10.91], [-9.17, 6.1, 10.91], [-9.56, 0.05, 11.08], [-10.38, 4.19, 11.08], [-0.0, 6.54, 11.37], [-8.54, 2.4, 11.37], [-7.53, 4.75, 11.65], [-6.71, 0.61, 11.65], [-6.33, 2.83, 11.82], [-7.92, 6.97, 11.82], [-10.76, 8.06, 12.97], [-9.18, 3.93, 12.98], [-9.55, 6.15, 13.14], [-10.38, 2.01, 13.14], [-11.39, 4.36, 13.42], [-8.55, 0.22, 13.43], [-7.53, 2.57, 13.72], [-6.71, 6.71, 13.72], [-6.33, 0.66, 13.88], [-7.91, 4.8, 13.9], [-10.75, 5.88, 15.02], [-9.18, 1.75, 15.05], [-9.57, 3.98, 15.22], [-10.37, 8.12, 15.21], [-0.0, 2.16, 15.52], [-8.54, 6.31, 15.53], [-7.53, 0.38, 15.75], [-6.71, 4.52, 15.79], [-6.31, 6.77, 15.96], [-7.93, 2.64, 15.97], [-10.78, 3.69, 17.12], [-9.19, 7.83, 17.15], [-9.53, 1.78, 17.22], [-10.44, 5.91, 17.18], [-11.38, 8.27, 17.66], [-8.54, 4.15, 17.75], [-7.43, 6.49, 17.81], [-6.83, 2.34, 17.83], [-6.33, 4.6, 17.98], [-7.91, 0.44, 17.85], [-4.25, 0.13, 31.36], [-2.35, 2.89, 31.74], [-5.08, 3.03, 30.12], [-3.41, 5.5, 30.13], [-2.35, 2.89, 28.17], [-4.25, 0.13, 28.18], [-3.29, 5.65, 26.58], [-5.19, 2.89, 26.58], [-4.24, 0.14, 24.86], [-2.35, 2.89, 24.86], [-5.2, 2.94, 23.18], [-3.44, 5.6, 23.19], [-2.28, 2.92, 21.55], [-4.25, 0.07, 21.35], [-3.25, 5.83, 19.89], [-4.74, 2.72, 19.5], [-8.05, 2.89, 31.36], [-6.15, 5.65, 31.74], [-8.88, 5.79, 30.12], [-7.21, -0.01, 30.13], [-6.15, 5.65, 28.17], [-8.04, 2.89, 28.18], [-7.09, 0.14, 26.58], [-8.99, 5.65, 26.58], [-8.04, 2.89, 24.86], [-6.14, 5.65, 24.86], [-8.92, 5.69, 23.17], [-7.1, -0.03, 23.26], [-6.25, 5.41, 21.01], [-8.09, 2.84, 20.43], [-7.05, 0.14, 20.0], [-9.4, 5.9, 19.76], [-0.45, 5.65, 31.36], [-9.94, 0.14, 31.74], [-1.29, 0.27, 30.12], [-11.01, 2.75, 30.13], [-9.94, 0.13, 28.17], [-0.45, 5.65, 28.18], [-10.89, 2.89, 26.58], [-1.4, 0.14, 26.58], [-0.45, 5.65, 24.86], [-9.94, 0.14, 24.86], [-1.36, 0.23, 23.37], [-10.88, 2.93, 23.26], [-10.0, 0.19, 21.63], [-0.43, 5.64, 21.5], [-10.81, 3.03, 19.63], [-1.44, 0.05, 19.99]], "largest_force_eV_per_A": 0.041}, "run_times": ["structure search with the learned potential PET-MAD and D3 (168 atoms): 414 s on 16 vCPUs (AMD EPYC).", "r²SCAN+rVV10 relaxation of a slab in our DFT code, 7 runs (48 to 168 atoms): 50 to 755 s each on 16 vCPUs (AMD EPYC, Intel Xeon).", "r²SCAN+rVV10 single point of a slab in our DFT code, 3 runs (168 atoms): 201 to 380 s each on 60 vCPUs (Intel Xeon).", "r²SCAN+rVV10 single point of a slab in our DFT code, 4 runs (48 to 120 atoms): 59 to 157 s each on 16 vCPUs (AMD EPYC, Intel Xeon)."]}